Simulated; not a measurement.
{"formula": "ZrMnRh4Zn2", "space_group": "P4/mmm", "property": "magnetic ground state among collinear orders", "method": {"name": "r²SCAN", "program": "dft", "known_error": "On metals of V to Ni other than oxides and halides in our tests, it told rightly whether a magnet has a net moment or is an antiferromagnet in 82 of 96, made strong magnets' net moments 14% too large on average, and gave moments to 13 of 22 that have no magnetic order. Its competing phases and elements may have used any of our builds. Put on one zero, their energies agreed within 0.13 meV per atom in nine of ten, but about one magnetic run in fifty ended in another state."}, "notes": ["The moments are spins alone, and a site's is that within a sphere whose radius is about 0.4 of its atom's shortest bond.", "Plain r²SCAN's moments in the antiferromagnetic metals that we tested were about right where the measured ones are large, but 1 to 2 μB too high where those are about 2 μB or less. Plain r²SCAN also gives moments, small or large, to many metals that have no magnetic order."], "caution": "Some of these results are doubtful; see the notes after them.", "values": {"magnetic_order": "antiferromagnetic", "kind_of_order_is_decided_in_this_method": true, "net_moment_μB_per_formula_unit": 0.0, "site_moments_μB": {"Mn": [3.86, -3.86], "Rh": [0.07, -0.07, 0.0]}, "list_of_orders": [{"order": "the ground state's order (spins opposed in half of the Mn–Mn pairs at 4.35 Å and all at 6.13 Å)", "energy_meV_per_magnetic_atom": -110}, {"order": "spins opposed in half of the Mn–Mn pairs at 4.35 Å and none at 6.13 Å", "energy_meV_per_magnetic_atom": -84}, {"order": "spins opposed in none of the Mn–Mn pairs at 4.35 Å and all at 6.13 Å", "energy_meV_per_magnetic_atom": -35}, {"order": "spins opposed in all of the Mn–Mn pairs at 4.35 Å and all at 6.13 Å", "energy_meV_per_magnetic_atom": -30}, {"order": "parallel spins", "energy_meV_per_magnetic_atom": 0}]}, "structure": {"cell": {"a": 4.333, "c": 6.15}, "sites": [["Zr", "1a", 0, 0, 0], ["Mn", "1d", 0.5, 0.5, 0.5], ["Rh", "4i", 0, 0.5, 0.2606], ["Zn", "1b", 0, 0, 0.5], ["Zn", "1c", 0.5, 0.5, 0]], "relaxed_in": "r²SCAN", "starting_structure": "a calculated one from the Open Quantum Materials Database"}, "ground_state": {"method": "r²SCAN", "program": "dft", "energy_above_hull_meV_per_atom": 0}, "notes_on_the_results": {"notes": ["By their coarse meshes of k-points, the list's energies can be several meV off.", "Spins are opposed in half of the Mn–Mn pairs at 4.33 Å and in all at 6.13 Å. The spins form alternating (101) layers, 3.5 Å apart.", "This is the lowest state found from six collinear starts. The list's distances and energies, per Mn, are from rougher runs with fewer k-points, on the structure relaxed from parallel spins. With the two compared states relaxed and with the full k-points, this state lies 110 meV per Mn below parallel spins. The list leaves out further states, from −3.0 up."]}}